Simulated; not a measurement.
{"formula": "MgRh3Al2", "space_group": "P-3m1", "property": "electric field gradients and quadrupole couplings", "method": {"name": "r²SCAN", "program": "dft", "known_error": "In our tests on 74 crystals, 83 quadrupole couplings of various elements lay typically 10% from the measured ones, and within 25% four times in five, though small ones can be far off."}, "notes": ["The gradients are for atoms at rest. Vzz is the tensor's principal value of largest size. A coupling is the size of eQVzz/h, for the isotope's tabulated quadrupole moment Q (Stone, IAEA, INDC(NDS)-0833, 2021). A site's number counts its element's sites in the structure's order."], "caution": "Some of these results are doubtful; see the notes after them.", "values": {"sites": {"Mg": {"Vzz_1e21_V_per_m2": 0.08, "asymmetry": 0.0, "isotope": "25Mg", "quadrupole_coupling_size_MHz": 0.406, "highest_NQR_line_MHz": 0.122}, "Rh1": {"Vzz_1e21_V_per_m2": 0.13, "asymmetry": 0.0}, "Rh2": {"Vzz_1e21_V_per_m2": null}, "Rh3": {"Vzz_1e21_V_per_m2": null}, "Al1": {"Vzz_1e21_V_per_m2": 0.46, "asymmetry": 0.0, "Vzz_axis": "along c (towards a neighbouring Rh)", "isotope": "27Al", "quadrupole_coupling_size_MHz": 1.61, "highest_NQR_line_MHz": 0.484}, "Al2": {"Vzz_1e21_V_per_m2": -0.44, "asymmetry": 0.0, "Vzz_axis": "along c (towards a neighbouring Rh)", "isotope": "27Al", "quadrupole_coupling_size_MHz": 1.55, "highest_NQR_line_MHz": 0.466}, "Al3": {"Vzz_1e21_V_per_m2": -0.15, "asymmetry": 0.0, "Vzz_axis": "along c (towards a neighbouring Rh)", "isotope": "27Al", "quadrupole_coupling_size_MHz": 0.546, "highest_NQR_line_MHz": 0.164}}}, "structure": {"cell": {"a": 4.249, "c": 10.415}, "sites": [["Mg", "2d", "1/3", "2/3", 0.1679], ["Rh", "2c", 0, 0, 0.2575], ["Rh", "2d", "1/3", "2/3", 0.4223], ["Rh", "2d", "1/3", "2/3", 0.9157], ["Al", "1a", 0, 0, 0], ["Al", "1b", 0, 0, 0.5], ["Al", "2d", "1/3", "2/3", 0.6684]], "relaxed_in": "r²SCAN", "starting_structure": "a guess, made by putting other elements into another crystal's structure, and relaxing or resizing it with learned potentials"}, "ground_state": {"method": "r²SCAN", "program": "dft", "energy_above_hull_meV_per_atom": 0, "magnetic_order": "none"}, "notes_on_the_results": {"notes": ["In 10²¹ V/m², Vzz comes out as +0.16 (asymmetry 0.00) at Rh2 and −0.14 (asymmetry 0.00) at Rh3. That isn't given as a value, since it changes much with the k-points.", "By Löwdin's projections, Al1's p orbital along the axis of Vzz holds 0.82 electrons, and the two across it 0.82 each on average; Al2's p orbital along the axis of Vzz holds 0.75 electrons, and the two across it 0.73 each on average; Al3's p orbital along the axis of Vzz holds 0.77 electrons, and the two across it 0.77 each on average. These counts move charge from anions to cations, so they compare only between sites with like neighbours, and to about 0.03 electron. In our tests an imbalance of under 0.2 electron followed the gradient poorly.", "At Mg and Rh1, a coarser mesh of k-points may change the gradient by up to a quarter, or by 0.04 × 10²¹ V/m² where it is small."]}, "run_times": {"this_property": ["r²SCAN single point with electric field gradients (12 atoms, 1,125 k-points): 9 s on 16 vCPUs (AMD EPYC).", "r²SCAN single point with electric field gradients (12 atoms, 576 k-points): 17 s on 4 vCPUs (AMD EPYC).", "r²SCAN single point (12 atoms, 576 k-points): 25 s on 4 vCPUs (AMD EPYC).", "Together these used 5.2 vCPU-minutes."]}}